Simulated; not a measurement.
{"formula": "Mg5ZrAg6", "space_group": "Immm", "property": "relaxed structure and formation energy", "method": {"name": "r²SCAN", "program": "dft", "known_error": "On alloys and other crystals with few anions or none in our tests, it missed measured formation enthalpies by 0.05 eV per atom and volumes by 1.5% on average. Its competing phases and elements may have used any of our builds. Put on one zero, their energies agreed within 0.13 meV per atom in nine of ten, but about one magnetic run in fifty ended in another state."}, "notes": ["A learned potential took the relaxation's first steps, and DFT finished it. No distortion of lower symmetry was looked for, except any that an order of spins or orbitals brings, so the crystal may be unstable against one.", "The hull is built from a list of measured and predicted phases of these elements, in the same method. Most of those were relaxed by a learned potential and then loosely by DFT, which in a few left the potential's cell as it was.", "In our tests the cohesive energies of 22 transition metals missed by 0.4 eV per atom on average, and a compound carries its elements' errors in proportion.", "The states at the Fermi level are averaged over about 0.1 eV.", "A label such as Mg1 counts that element's sites, in the structure's order.", "The formation energy is relative to hcp Mg, ω-Zr (lower in r²SCAN than its usual form) and fcc Ag.", "Our list of phases has no other structure of this formula, so none was compared."], "structure": {"cell": {"a": 4.711, "b": 6.697, "c": 14.1}, "sites": [["Mg", "2a", 0, 0, 0], ["Mg", "4i", 0, 0, 0.3346], ["Mg", "4j", 0.5, 0, 0.1669], ["Zr", "2d", 0.5, 0, 0.5], ["Ag", "4h", 0, 0.2508, 0.5], ["Ag", "8l", 0, 0.2456, 0.1671]], "relaxed_in": "r²SCAN", "before_relaxation": {"source": "a calculated one from the Alexandria database", "space_group": "Immm", "cell": {"a": 4.746, "b": 6.774, "c": 14.161}, "sites": [["Mg", "2a", 0, 0, 0], ["Mg", "4i", 0, 0, 0.3366], ["Mg", "4j", 0.5, 0, 0.1674], ["Zr", "2d", 0.5, 0, 0.5], ["Ag", "4h", 0, 0.2559, 0.5], ["Ag", "8l", 0, 0.2442, 0.1679]]}}, "values": {"formation_energy_eV_per_atom": -0.137, "energy_above_hull_meV_per_atom": 59, "cohesive_energy_eV_per_atom": 2.76, "band_gap_eV": 0.0, "states_at_fermi_level_per_eV_per_atom": 0.41, "unenhanced_sommerfeld_coefficient_mJ_per_K2_per_mol_of_atoms": 0.96, "density_g_per_cm3": 6.42, "volume_Å3_per_atom": 18.54, "magnetic_order": "none", "dimensions_of_bonding": 3, "is_polar": false, "nearest_neighbours_Å": {"Mg–Ag": 2.87, "Zr–Ag": 2.89}, "neighbours": {"Mg1": "8 Ag (4 at 2.87 and 4 at 2.89 Å), 4 Mg at 3.33 Å and 2 Zr at 3.35 Å", "Mg2": "8 Ag (2 at 2.87, 2 at 2.88 and 4 at 2.91 Å), 2 Zr at 3.32 Å and 4 Mg (2 at 3.34 and 2 at 3.35 Å)", "Mg3": "8 Ag (4 at 2.87, 2 at 2.88 and 2 at 2.90 Å) and 6 Mg (2 at 3.33, 2 at 3.34 and 2 at 3.35 Å)", "Zr": "8 Ag (4 at 2.89 and 4 at 2.91 Å) and 6 Mg (4 at 3.32 and 2 at 3.35 Å)", "Ag1": "6 Mg (2 at 2.87, 2 at 2.88 and 2 at 2.89 Å), 2 Zr at 2.89 Å and 6 Ag (4 at 3.33, 1 at 3.34 and 1 at 3.36 Å)", "Ag2": "7 Mg at 2.87 to 2.91 Å, 1 Zr at 2.91 Å and 6 Ag at 3.29 to 3.41 Å"}, "lowest_mixture_of_other_formulas": [{"formula": "MgAg", "space_group": "Pm-3m", "share_of_atoms": 0.833, "formation_energy_eV_per_atom": -0.211, "structure_is_from": "the Materials Project"}, {"formula": "ZrAg", "space_group": "P4/nmm", "share_of_atoms": 0.167, "formation_energy_eV_per_atom": -0.123, "structure_is_from": "the Materials Project"}], "energy_above_that_mixture_meV_per_atom": 59}, "notes_on_the_results": {"notes": ["No lower state came from starting with parallel or opposed spins."]}, "run_times": {"relaxation_and_ground_state": ["The learned potential PET-MAD, first guess at the structure, which DFT may not use (12 atoms): 14 s on 4 vCPUs (AMD EPYC).", "r²SCAN single point, 7 runs (12 atoms): from 9 s (144 k-points, light settings) to 22 s (144 k-points, spin-polarised, light settings) on 4 vCPUs, summing to 1.9 min.", "r²SCAN single point, 5 runs: from 8 s (12 atoms, 432 k-points) to 33 s (24 atoms, 120 k-points, spin-polarised, light settings) on 16 vCPUs (AMD EPYC), summing to 1.7 min.", "r²SCAN relaxation (12 atoms, 200 k-points, 6 steps): 13 s on 16 vCPUs (AMD EPYC).", "r²SCAN single point with band energies (12 atoms, 192 k-points, bands at 175 k-points): 13 s on 16 vCPUs (AMD EPYC).", "Together these used 42 vCPU-minutes."]}}